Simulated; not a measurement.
{"fragment": "CH4", "formula": "CH4", "covered_by": "CH*, 4 in the cell, or 4.0 a nm²", "face": "Rh(111)", "about": "Part of a network of reactions for the thermal atomic layer deposition of Rh on itself. The slab was cut from the crystal at rev-vdW-DF2's lattice (a = 3.811 Å), and is 6.6 Å thick, with its lowest 50% of atoms held. In rev-vdW-DF2's tests of this slab with Cl, CO and an adatom, a finer k-mesh than the energies' moved an energy of adsorption by up to 0.01 eV (0.6%), a wider cell (where the site was the same) by 0.04 eV (2.1%), and more held layers by 0.06 eV (3.0%), where the percentages are of those energies' mean size. The clean slab has no moment in rev-vdW-DF2, but r²SCAN+rVV10 has a magnetic state that is 3 meV an atom lower, which isn't used.", "method": "Plane-wave PAW DFT in our DFT code. rev-vdW-DF2 made the structures and vibrations, from starts that learned potentials proposed, and r²SCAN+rVV10, optB88-vdW and RPBE are single points on those structures. optB88-vdW is close kin to rev-vdW-DF2, so their agreement shows little. RPBE has no dispersion, so it binds large fragments too weakly, to the slab and to each other. A star marks what is adsorbed. Energies are electronic, with no zero-point energy unless they say so. PET-MAD ran with D3 dispersion. The slab is Rh64, with its lowest 32 atoms held, in a cell of 1.01 nm² by 25 Å, with a dipole correction. Its k-mesh is 2×2 shifted for structures and 3×3 shifted for energies, which are extrapolated from a Gaussian smearing of 0.2 eV. Each energy had a search for lower electronic states. rev-vdW-DF2's also tested for a magnet, and the other methods have spin only where it found one. In a bond or a structure the slab's atoms are marked (s) and the layer's (l), and z is from the slab's highest atom under the layer alone. Atoms count as bonded within 1.22 times the sum of their covalent radii plus 0.1 Å, and hollows of different stacking aren't told apart. Wavenumbers are with the slab held still, so by the reduced mass the stretch of a bond to one of its atoms is too low, by up to about half where that atom is much the lighter. The layer is held still too, so the stretch of a heavy atom's bond to one of its light atoms can be several times too low. The layer's copies are spectators, and whatever the equation names is added to them. Every structure has that same count, which stay whole on the slab but are arranged anew, and its energy is taken against the layer alone, as its own search arranged it, which needn't be the lowest way. What is added can squeeze the spectators into the rest of a small cell, which can cost more than on a wide face at this coverage. Only a metal atom that is added, bare or in a complex, may bond to spectators, and not if one of its ligands is their like. Any other bond to one counts as another species, and so as another step. Whether such a layer would form, or last at a process's temperature, isn't tested here.", "the_layer_alone_in_rev-vdW-DF2": {"copies_by_their_bonds": {"C to 3 Rh": 4}}, "known_errors": ["Against 9 binding energies of H, O and small molecules on Ru, Rh and Ir, derived from measurements, the mean absolute error was 0.33 eV (29% of the mean size) in rev-vdW-DF2, 0.49 (43%) in r²SCAN+rVV10, 0.33 (29%) in optB88-vdW and 0.29 (25%) in RPBE. In rev-vdW-DF2, all of them were too strong. RPBE's error is mostly that of NH₃ and two alkanes, which it binds too weakly or not at all. In rev-vdW-DF2, 7 differences between them of over 0.2 eV (0.61 on average) were 25% off, and 100% had the right sign. So rev-vdW-DF2 missed our pass mark (0.2 eV and 25%, with differences under 50% off and 85% right in sign). Trends between faces are barely tested. No measured case had a halogen, a precursor or a large ligand, or was on Mo or a compound.", "That check is of clean faces. Among spectators only two values were checked, water's binding among O on Ru and CO's barrier to burning among O on Rh (with 0.44 of a layer, against the measured 0.5), and the mean absolute error was 0.18 eV (20% of the mean size) in rev-vdW-DF2, 0.33 (37%) in r²SCAN+rVV10, 0.18 (21%) in optB88-vdW and 0.27 (30%) in RPBE. These are too few for a pass.", "A lower arrangement may exist. A fragment that is no step's reactant has seldom had such a start.", "Of 161 random states and tops on covered faces, a search twice as long from another seed found one lower by over 0.1 eV for 29 (18%), by 1.12 eV at most, and only a higher one for 25. It found one for 1 of the 2 that had none.", "In 14 random cases with no spin in the narrower cells, VASP's r²SCAN+rVV10 gave the saddles' heights over their two ends within 0.008 eV of this program's on average (1.0% of their mean size), and 0.04 eV at worst."], "search": "The learned potential PET-MAD relaxed 56 starts, and then 32 changes to the lowest. Another learned potential relaxed the lowest again. DFT relaxed 5 of the proposed structures.", "reaction": "CH4(g) → CH4*", "its_energy_eV": {"covered": {"rev-vdW-DF2": -0.17, "r²SCAN+rVV10": -0.22, "optB88-vdW": -0.22, "RPBE": 0.09, "range": "0.31 eV, 177% of their mean size (0.05 eV without RPBE)", "signs": "differ, but only by RPBE's"}, "clean": {"rev-vdW-DF2": -0.14, "r²SCAN+rVV10": -0.21, "optB88-vdW": -0.19, "RPBE": 0.11}}, "rise_from_the_clean_face_eV": {"rev-vdW-DF2": -0.03, "r²SCAN+rVV10": -0.01, "optB88-vdW": -0.03, "RPBE": -0.02, "range": "0.02 eV, of values near zero (0.02 eV without RPBE)", "signs": "too near zero to tell"}, "in_rev-vdW-DF2": {"bonded": "it lies clear of the slab", "bonded_on_the_clean_face": "no bond to the slab", "bonds_to_the_slab_Å": "none, and the nearest contact is 2.89 Å", "own_bonds_Å": {"C1–H2": 1.1, "C1–H3": 1.1, "C1–H4": 1.1, "C1–H5": 1.1}, "bader_charge_e": -0.02, "bader_charges_e": {"C1": -0.01, "H2": -0.0, "H3": 0.0, "H4": 0.0, "H5": -0.0}, "work_function_eV": {"the_layer_alone": 4.77, "with_it": 4.74}, "wavenumbers_cm-1": "28 44 52 71 75 113 1277 1284 1288 1496 1502 2926 3016 3045 3049", "to_the_nearest_spectators_Å": ["H4–H(l) 2.84", "H4–H(l) 2.93", "H2–H(l) 3.56"], "structure_Å": "C1 0.00 0.00 3.52; H2 -1.02 0.31 3.77; H3 0.38 0.65 2.72; H4 0.00 -1.04 3.18; H5 0.64 0.10 4.41; H(l) -2.64 -1.56 2.27; H(l) 2.74 -1.55 2.27; H(l) -2.64 3.11 2.27"}, "run_times": ["a search for a fragment's layers with the learned potential PET-MAD (104 atoms): 814 s on 16 vCPUs (AMD EPYC).", "anneals by molecular dynamics, and relaxations with a learned potential, and not DFT (72 atoms): 100 s on one shared H100.", "relaxations with a learned potential, and not DFT, 2 runs (72 to 77 atoms): 1 s each on one shared H100.", "rev-vdW-DF2 relaxation of a slab in our DFT code, 9 runs (72 to 77 atoms): 33 to 540 s each on 16 vCPUs (AMD EPYC, Intel Xeon).", "rev-vdW-DF2 single point on a slab in our DFT code, with a search for lower electronic states, 4 runs (72 to 77 atoms): 100 to 602 s each on 16 vCPUs (AMD EPYC, Intel Xeon).", "a search for a fragment's poses with the learned potential PET-MAD (69 atoms): 52 s on 16 vCPUs (AMD EPYC).", "a search for a fragment's poses among spectators with the learned potential PET-MAD (77 atoms): 127 s on 16 vCPUs (AMD EPYC).", "r²SCAN+rVV10 single point on a slab in our DFT code, with a search for lower electronic states, 2 runs (72 to 77 atoms): 168 to 517 s each on 16 vCPUs (AMD EPYC, Intel Xeon).", "optB88-vdW single point on a slab in our DFT code, with a search for lower electronic states, 2 runs (72 to 77 atoms): 54 to 62 s each on 16 vCPUs (AMD EPYC).", "RPBE single point on a slab in our DFT code, with a search for lower electronic states, 2 runs (72 to 77 atoms): 58 to 86 s each on 16 vCPUs (AMD EPYC, Intel Xeon).", "rev-vdW-DF2 force constants of an adsorbate by finite differences in our DFT code (77 atoms): 428 s on 16 vCPUs (AMD EPYC)."]}